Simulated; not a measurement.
{"formula": "BaS", "space_group": "Pm-3m", "property": "surface energy and band edges", "of": {"face": "(2 1 1)", "termination": "BaS, with BaS at 1.56 Å beneath it as cut"}, "method": {"name": "r²SCAN+rVV10 on a slab, with HSE06 for the band edges that are marked so", "program": "dft", "known_error": "In our tests on ten faces, ionisation energies were on average 0.4 eV off in HSE06 and 0.8 in r²SCAN, and up to 1.1 and 1.7 too low (MgO), and seven faces' affinities 0.3 and 0.4 eV off on average, and up to 0.9 and 1.2; the surface energy is untested."}, "notes": ["The cut breaks 22.5 Ba–S (3.30 Å) bonds per nm², for the two new faces together.", "The slab is bare and stoichiometric. A learned potential (PET-OMat) chose its cut and starting positions, from which r²SCAN+rVV10 relaxed it, with its middle held. A reconstruction may have been missed.", "The remaining notes are on the crystal's structure and ground state.", "The gap in r²SCAN+rVV10 is typically 20 to 30% too narrow, by our tests."], "caution": "Some of these results are doubtful; see the notes after them.", "structure": {"cell": {"a": 3.811}, "sites": [["Ba", "1a", 0, 0, 0], ["S", "1b", 0.5, 0.5, 0.5]], "relaxed_in": "r²SCAN+rVV10", "starting_structure": "a calculated one from the Materials Cloud three-dimensional crystals database, as copied in the data set Massive Atomic Diversity", "slab": {"atoms": 28, "thickness_A": 21.8, "surface_cell": {"a": 5.39, "b": 6.6, "gamma": 90.0}}}, "values": {"surface_energy_J_per_m2": 0.63, "ionisation_energy_eV": 4.33, "electron_affinity_eV": 2.46, "ionisation_energy_hse06_eV": 4.62, "electron_affinity_hse06_eV": 2.18, "gap_at_face_eV": 1.87, "tensile_surface_stress_averaged_over_directions_N_per_m": 0.6, "outer_atoms_move_out_from_slab_middle_A": {"S": -0.01, "Ba": -0.17}}, "measured": ["Measured on BaS (cubic, Fm-3m): electron affinity 0.84 eV (800 K).", "Measured on BaS (cubic, Fm-3m): ionisation energy 4.9 eV (298 K, photoelectric threshold)."], "ground_state": {"method": "r²SCAN+rVV10", "program": "dft", "energy_above_hull_meV_per_atom": 158, "magnetic_order": "none"}, "notes_on_the_results": {"notes": ["The surface stress isn't converged with thickness: a thinner slab gives 0.8 N/m.", "Another cut of this face gives 0.61 J/m².", "The remaining notes are on the crystal's structure and ground state.", "The crystal lies 158 meV per atom above another structure of this formula, a measured one (COD 9008600) in space group Fm-3m."]}, "run_times": {"this_property": ["The learned potential PET-OMat, first guess at the structure, which DFT may not use (2 atoms): 7 s on 4 vCPUs (Intel Xeon).", "The learned potential PET-OMat, screening and relaxations of candidate slabs, 3 runs (at most 128 atoms): from 22 s (1 face) to 2.4 min (8 faces) on 16 vCPUs, summing to 3.1 min.", "r²SCAN+rVV10 relaxation in a fixed cell (20 atoms, 9 k-points, cell with vacuum, 6 steps): 4 s on one H100 GPU.", "r²SCAN+rVV10 relaxation in a fixed cell (40 atoms, 6 k-points, cell with vacuum, 7 steps): 30 s on 16 vCPUs (Intel Xeon).", "r²SCAN+rVV10 single point (20 atoms, 16 k-points, cell with vacuum): 6 s on 16 vCPUs (AMD EPYC).", "r²SCAN+rVV10 single point, 4 runs: from 4 s (2 atoms, 256 k-points) to 83 s (40 atoms, 8 k-points, cell with vacuum) on 4 vCPUs, summing to 98 s.", "r²SCAN+rVV10 relaxation in a fixed cell, 4 runs (cell with vacuum): from 9 s (16 atoms, 15 k-points, 2 steps) to 44 s (56 atoms, 6 k-points, 6 steps) on 16 vCPUs, summing to 93 s.", "r²SCAN+rVV10 relaxation in a fixed cell, 2 runs (cell with vacuum): 15 s (12 atoms, 15 k-points, 4 steps) and 28 s (16 atoms, 9 k-points, 6 steps) on 4 vCPUs (Intel Xeon).", "r²SCAN+rVV10 single point, 3 runs (cell with vacuum): from 13 s (40 atoms, 4 k-points) to 40 s (56 atoms, 8 k-points) on 16 vCPUs, summing to 78 s.", "r²SCAN+rVV10 single point, 7 runs: from 6 s (4 atoms, 112 k-points) to 33 s (24 atoms, 16 k-points, cell with vacuum) on 4 vCPUs (Intel Xeon), summing to 2.4 min.", "r²SCAN+rVV10 single point with band energies, 4 runs (cell with vacuum): from 16 s (16 atoms, 24 k-points, bands at 33 k-points) to 57 s (56 atoms, 8 k-points, bands at 14 k-points) on 16 vCPUs (AMD EPYC), summing to 2.0 min.", "r²SCAN+rVV10 single point with band energies, 2 runs (2 atoms, bands at 1 k-point): 4 s (256 k-points) and 5 s (128 k-points) on 4 vCPUs (Intel Xeon).", "HSE06 single point (2 atoms, 256 k-points): 4 s on 16 vCPUs (Intel Xeon).", "HSE06 single point, 3 runs (cell with vacuum): from 16 s (12 atoms, 12 k-points) to 63 s (40 atoms, 4 k-points) on 16 vCPUs (AMD EPYC), summing to 1.7 min.", "Together these used 3.1 vCPU-hours and 4 s of an H100.", "These runs were for 4 cuts of its faces together."]}}